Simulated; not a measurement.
{"material": "amorphous SiO₂", "defect": "As in place of Si", "method": "These results are calculated by density functional theory, in the hybrid HSE06 unless a key names another functional. The film is modelled by 6 periodic cells, with no surface, which were chosen from 12 for a low energy, a wide gap and few dangling bonds. First the learned potential PET-MAD-S 1.6 quenched them from the melt at about 80 K/ps, with springs to keep hot anions from pairing. r²SCAN then aged each by keeping whichever of over 100 local disturbances lowered it, and r²SCAN+rVV10 relaxed it to zero stress. Plain r²SCAN then relaxed its atoms once more. Each site is a random Si atom of a cell. The film only relaxes about the defect, and isn't melted or annealed with it, so an impurity that was there during growth may be bonded otherwise. Our plane-wave PAW DFT code relaxed each charge at fixed volume and spin, first in r²SCAN (500 eV) from distorted starts and from the neighbouring charges' structures, and then in HSE06 (450 eV) from the best of those, at the k-point (¼, ¼, ¼), with Γ too for the band edges. Spin–orbit coupling and zero-point motion are left out. Charged cells have Kumagai and Oba's correction, and vertical levels that of Gake et al., both in our own code, with the film's dielectric constants from perturbation theory in r²SCAN, at Γ in one to three of its cells.", "known_error": "In our tests, mostly on vacancies, H and main-group guests in oxides and nitrides, a site's thermodynamic level in HSE06 moved by 0.05 eV in VASP at the same structures (root mean square), by 0.2 in a cell four times as large, and by 0.2 with 60% more starts, which moved a mean of six sites by 0.1. Most hardly moved, and a few by 1 eV or more. Those starts moved HSE06's vertical levels by 0.4 eV, and formation energies in both HSE06 and r²SCAN by 0.2, apart from two sites in Si₃N₄. Where we compared them, HSE06's gaps of such cells lay from about 1.5 eV under measured ones (SiO₂ and AlN) to about 1 over (Nb₂O₅), so whether a level near an edge is in a real film's gap isn't settled.", "check_against_measurements": "In HSE06, eleven vertical levels in amorphous oxides were 0.9 eV from measured absorption, photoemission and detrapping energies (root mean square), which misses our bar of 0.6, though an absorption also has the attraction that these leave out. The error in a change was 1.2 eV, against 2.1 for predicting none. HSE06's thermodynamic levels in two silicate glasses failed against redox potentials in melts: under 80% of pairs were in order, and changes were worse than predicting none. A melt compensates each charge and these cells don't, and the errors follow the defect's charge, by about 1 eV for each unit.", "warnings": ["Some of these results are doubtful; see the notes after them."], "definitions": "A level is the Fermi level at which two relaxed charges are equal in energy, whatever barrier lies between them. A vertical level keeps the atoms of its first charge, and has no attraction between electron and hole. Each method's edges are its own highest filled and lowest empty levels of the same cell with nothing added. They can be tail states, and they and the film's own traps can lie on the miscoordinated atoms that a fast quench leaves. U is the level at which a charge gains an electron less that at which it loses one. It is given only at sites where every carrier is on or beside the defect, and the spin on the As changes in both steps with no bond between anions made or broken, so its mean needn't be the difference of the mean levels. A carrier counts as spread if under about half of it lies in a sphere of 15 atoms' volume. So small a cell can't hold a shallow, hydrogen-like state. A state with no unpaired electron is spin-restricted. Each method has its own state of each charge, which is the lowest that it found, except that one with a spread carrier has to be 0.7 eV lower to count, and one with a carrier trapped elsewhere 0.5 eV. Charges that weren't tried can be lower, as the film itself can trap further carriers. A bond is any contact within 0.45 Å of the covalent radii's sum that no third atom bridges at over 80°. Formation energies have the Fermi level at the method's own valence edge, and exchange atoms with black As and Si. They leave out what the glass itself gained, where undoing the defect shows a gain. If the As held all the change, its formal valence would be the charge plus 4. An atom's spin or share is that in its Voronoi cell.", "charges_tried": ["+1", "0", "−1"], "site": "2 of 6", "place_angstrom": [9.37, 1.3, 7.03], "bonds_of_the_Si_that_was_there_in_r2scan": "O at 1.59, O at 1.61, O at 1.61, O at 1.62 Å", "the_host_cells_atoms_by_number_of_bonds_in_r2scan": {"O": {"2": 72}, "Si": {"4": 36}}, "structure_before_relaxing_made_from_the_r2scan_host": {"lattice_angstrom": [[11.727, 0.015, -0.007], [0.015, 11.403, 0.171], [-0.007, 0.171, 11.573]], "positions_angstrom": {"O1": [3.82, 2.45, 1.67], "O2": [4.86, 1.62, 11.24], "O3": [5.85, 9.45, 1.54], "O4": [7.17, 10.68, 3.38], "O5": [0.85, 3.22, 7.81], "O6": [8.36, 8.76, 2.03], "O7": [6.43, 3.31, 5.99], "O8": [9.11, 4.17, 11.43], "O9": [11.18, 3.27, 10.03], "O10": [3.22, 9.47, 1.35], "O11": [8.32, 3.77, 4.19], "O12": [1.16, 5.36, 11.24], "O13": [7.91, 1.78, 7.53], "O14": [8.79, 6.46, 0.84], "O15": [11.63, 5.28, 2.88], "O16": [5.78, 6.83, 11.23], "O17": [3.09, 5.37, 9.44], "O18": [7.32, 2.04, 10.7], "O19": [3.64, 5.29, 0.4], "O20": [8.17, 5.28, 6.36], "O21": [9.35, 11.15, 6.89], "O22": [2.46, 0.52, 0.26], "O23": [4.16, 6.84, 4.23], "O24": [1.59, 3.27, 2.78], "O25": [9.71, 1.6, 11.51], "O26": [4.35, 0.02, 2.32], "O27": [10.11, 4.2, 7.78], "O28": [1.82, 3.36, 5.32], "O29": [9.74, 2.1, 5.67], "O30": [3.39, 2.97, 7.4], "O31": [10.5, 1.63, 8.13], "O32": [2.71, 7.66, 7.98], "O33": [7.91, 6.12, 9.99], "O34": [2.26, 5.29, 6.94], "O35": [10.15, 9.5, 11.03], "O36": [11.37, 3.28, 1.02], "O37": [10.45, 6.17, 10.46], "O38": [9.48, 6.71, 3.33], "O39": [6.07, 1.78, 3.05], "O40": [0.41, 8.67, 6.94], "O41": [2.91, 10.07, 10.35], "O42": [8.49, 11.21, 10.05], "O43": [2.39, 10.21, 7.74], "O44": [5.48, 5.63, 2.1], "O45": [10.49, 5.0, 5.21], "O46": [3.56, 0.79, 8.89], "O47": [9.61, 8.83, 5.98], "O48": [8.69, 1.38, 3.32], "O49": [3.83, 4.37, 3.79], "O50": [10.86, 8.05, 1.54], "O51": [5.88, 4.16, 11.47], "O52": [2.65, 8.63, 5.55], "O53": [0.72, 6.24, 8.84], "O54": [0.58, 7.9, 10.9], "O55": [0.8, 9.96, 0.5], "O56": [4.88, 9.89, 8.46], "O57": [7.2, 9.56, 7.13], "O58": [11.51, 7.32, 4.8], "O59": [6.25, 5.4, 4.52], "O60": [7.83, 11.16, 0.94], "O61": [7.63, 8.71, 10.56], "O62": [7.03, 0.81, 5.27], "O63": [10.34, 6.71, 7.13], "O64": [10.8, 2.86, 3.47], "O65": [5.33, 1.24, 7.14], "O66": [3.54, 1.84, 4.09], "O67": [5.32, 2.93, 9.14], "O68": [4.46, 9.29, 3.81], "O69": [5.12, 8.33, 6.26], "O70": [9.31, 9.15, 8.58], "O71": [6.15, 7.63, 8.66], "O72": [2.7, 3.19, 10.94], "Si73": [8.33, 0.85, 11.11], "Si74": [0.28, 6.41, 10.38], "Si75": [0.06, 3.68, 2.53], "Si76": [5.88, 2.74, 10.65], "Si77": [4.47, 9.85, 2.3], "Si78": [10.8, 6.07, 4.03], "Si79": [5.82, 8.86, 7.63], "Si80": [11.47, 8.79, 0.22], "Si81": [6.67, 1.8, 6.49], "Si82": [3.46, 10.57, 8.91], "Si83": [10.33, 3.1, 11.4], "Si84": [8.88, 9.63, 10.06], "Si85": [6.84, 7.34, 10.1], "Si86": [11.11, 3.1, 8.43], "Si87": [3.4, 1.83, 0.23], "Si88": [8.82, 9.66, 7.13], "Si89": [2.02, 8.8, 7.04], "Si90": [7.33, 9.98, 1.93], "Si91": [4.92, 5.55, 3.63], "Si92": [2.36, 10.31, 0.25], "Si93": [4.12, 8.26, 4.99], "Si94": [10.93, 7.91, 6.2], "Si95": [4.49, 1.52, 2.82], "Si96": [7.23, 0.81, 3.68], "Si97": [7.3, 4.45, 5.26], "Si98": [9.41, 2.56, 4.17], "Si99": [9.04, 5.75, 11.09], "Si100": [2.69, 3.24, 3.97], "Si101": [2.24, 6.15, 8.3], "Si102": [2.64, 4.81, 10.9], "Si103": [4.38, 2.0, 8.19], "Si104": [9.36, 7.51, 1.93], "Si105": [5.25, 5.38, 0.51], "Si106": [9.77, 5.28, 6.65], "Si107": [2.07, 3.68, 6.87], "As108": [9.37, 1.3, 7.03]}}, "gap_in_hse06_ev": 7.51, "gap_in_r2scan_ev": 6.36, "levels": [{"charges": "+1/0", "above_valence_edge_in_hse06_ev": 4.36, "below_conduction_edge_in_hse06_ev": 3.15, "above_valence_edge_in_r2scan_ev": 3.4}, {"charges": "0/−1", "above_valence_edge_in_hse06_ev": 3.82, "below_conduction_edge_in_hse06_ev": 3.69, "above_valence_edge_in_r2scan_ev": 2.93}, {"charges": "+1/−1", "above_valence_edge_in_hse06_ev": 4.09, "below_conduction_edge_in_hse06_ev": 3.42, "above_valence_edge_in_r2scan_ev": 3.17}], "vertical_levels": [{"from_charge": "+1", "to_charge": "0", "above_valence_edge_in_hse06_ev": 6.92, "below_conduction_edge_in_hse06_ev": 0.59}, {"from_charge": "0", "to_charge": "+1", "above_valence_edge_in_hse06_ev": 1.31, "below_conduction_edge_in_hse06_ev": 6.2}, {"from_charge": "0", "to_charge": "−1", "above_valence_edge_in_hse06_ev": 6.23, "below_conduction_edge_in_hse06_ev": 1.28}, {"from_charge": "−1", "to_charge": "0", "above_valence_edge_in_hse06_ev": 1.31, "below_conduction_edge_in_hse06_ev": 6.2}], "u_by_charge_in_hse06_ev": {"0": -0.54}, "states_in_hse06": [{"charge": "+1", "unpaired_electrons": 0, "lowest_of_the_charges_tried_at_fermi_levels": "below 4.09 eV", "formation_energy_in_r2scan_ev": 3.93, "correction_included_in_hse06_ev": 0.52, "bonds_of_the_added_As": "O at 1.65, O at 1.67, O at 1.67, O at 1.68 Å", "unpaired_electrons_tried_in_either_method": [0], "starts": {"HSE06": 1, "r²SCAN": 10}, "largest_force_ev_per_angstrom": 0.018, "relaxed_positions_of_atoms_that_moved_over_0.15_angstrom": {"O21": [9.41, 11.06, 6.76], "O29": [9.87, 2.08, 5.59]}}, {"charge": "0", "unpaired_electrons": 1, "carriers": "on or beside the defect", "formation_energy_in_r2scan_ev": 7.34, "bonds_of_the_added_As": "O at 1.73, O at 1.75, O at 1.80, O at 1.82 Å", "atoms_with_most_spin": [{"atom": "As108", "spin": 0.43}, {"atom": "O21", "spin": 0.26, "from_the_added_atom_angstrom": 1.8, "bonds": "Si at 1.62, As at 1.82 Å"}, {"atom": "O31", "spin": 0.18, "from_the_added_atom_angstrom": 1.8, "bonds": "Si at 1.61, As at 1.80 Å"}], "unpaired_electrons_tried_in_either_method": [1], "starts": {"HSE06": 1, "r²SCAN": 17}, "largest_force_ev_per_angstrom": 0.045, "relaxed_positions_of_atoms_that_moved_over_0.15_angstrom": {"O1": [3.65, 2.36, 1.73], "O5": [1.02, 3.31, 7.94], "O7": [6.5, 3.39, 6.39], "O11": [8.26, 3.61, 4.48], "O13": [8.23, 1.72, 7.41], "O17": [3.18, 5.49, 9.53], "O21": [8.83, 10.99, 6.18], "O23": [4.07, 6.69, 4.3], "O24": [1.5, 3.24, 2.91], "O26": [4.17, -0.06, 2.47], "O27": [10.21, 4.1, 7.63], "O29": [10.09, 1.92, 5.53], "O30": [3.53, 2.87, 7.36], "O31": [10.8, 1.58, 8.14], "O34": [2.48, 5.28, 7.03], "O35": [10.17, 9.47, 10.83], "O39": [5.96, 1.74, 2.95], "O47": [9.59, 8.62, 5.92], "O50": [10.8, 8.2, 1.48], "O57": [7.12, 9.23, 7.06], "O59": [6.21, 5.28, 4.64], "O61": [7.65, 8.7, 10.34], "O62": [6.8, 1.01, 5.24], "O63": [10.51, 6.63, 7.13], "O64": [10.6, 2.97, 3.29], "O65": [5.62, 1.19, 7.46], "O67": [5.26, 2.99, 9.29], "O68": [4.45, 9.09, 3.72], "O69": [5.0, 8.18, 6.26], "O70": [9.31, 9.49, 8.38], "O71": [6.01, 7.48, 8.7], "Si79": [5.71, 8.68, 7.62], "Si81": [6.81, 1.82, 6.62], "Si84": [8.87, 9.7, 9.92], "Si88": [8.68, 9.55, 6.89], "Si97": [7.29, 4.45, 5.47], "Si107": [2.22, 3.69, 6.95], "As108": [9.69, 0.92, 6.89]}}, {"charge": "−1", "unpaired_electrons": 0, "carriers": "on or beside the defect", "lowest_of_the_charges_tried_at_fermi_levels": "above 4.09 eV", "formation_energy_in_r2scan_ev": 10.27, "correction_included_in_hse06_ev": 0.31, "bonds_of_the_added_As": "O at 1.76, O at 1.77, O at 1.79 Å", "unpaired_electrons_tried_in_either_method": [0, 2], "starts": {"HSE06": 1, "r²SCAN": 30}, "largest_force_ev_per_angstrom": 0.035, "relaxed_positions_of_atoms_that_moved_over_0.15_angstrom": {"O1": [3.45, 2.22, 1.8], "O2": [4.85, 1.66, 11.45], "O3": [5.79, 9.62, 1.54], "O4": [7.07, 10.67, 3.51], "O5": [1.35, 3.45, 8.21], "O7": [6.72, 3.06, 6.7], "O10": [3.2, 9.43, 1.21], "O11": [8.3, 3.54, 4.63], "O13": [8.74, 1.84, 7.25], "O14": [8.92, 6.55, 0.75], "O16": [5.91, 6.81, 11.53], "O17": [3.26, 5.61, 9.67], "O18": [7.35, 2.09, 10.97], "O19": [3.69, 5.32, 0.64], "O20": [8.26, 5.23, 6.57], "O21": [7.91, 11.1, 6.77], "O22": [2.44, 0.5, 0.06], "O23": [4.12, 6.53, 4.46], "O24": [1.34, 3.22, 3.12], "O26": [3.99, -0.2, 2.65], "O27": [10.56, 4.3, 7.66], "O28": [1.92, 3.4, 5.61], "O29": [10.32, 1.77, 5.2], "O30": [3.82, 2.78, 7.32], "O31": [11.3, 1.73, 7.74], "O34": [2.81, 5.27, 7.14], "O36": [11.58, 3.34, 0.93], "O37": [10.5, 6.11, 10.3], "O39": [5.81, 1.61, 2.86], "O42": [8.39, 11.27, 10.23], "O43": [2.5, 10.25, 7.61], "O44": [5.57, 5.5, 2.38], "O46": [3.79, 0.72, 8.85], "O47": [9.62, 9.13, 6.02], "O48": [8.49, 1.41, 3.25], "O49": [3.78, 4.16, 3.79], "O50": [10.83, 8.22, 1.54], "O51": [5.89, 4.16, 11.7], "O53": [0.88, 6.22, 8.82], "O56": [4.93, 9.74, 8.43], "O57": [7.22, 8.68, 7.23], "O58": [11.41, 7.5, 4.76], "O59": [6.14, 4.95, 4.91], "O60": [7.92, 11.21, 1.14], "O61": [7.57, 8.69, 10.41], "O62": [6.69, 1.17, 5.17], "O63": [10.3, 6.86, 7.08], "O64": [10.36, 3.19, 3.07], "O65": [5.99, 0.98, 7.72], "O66": [3.35, 1.72, 4.24], "O67": [5.37, 2.95, 9.37], "O68": [4.43, 8.86, 3.65], "O69": [4.99, 8.14, 6.3], "O70": [9.26, 9.55, 8.52], "O71": [5.82, 7.36, 8.9], "Si73": [8.36, 0.9, 11.31], "Si76": [5.9, 2.76, 10.88], "Si77": [4.36, 9.73, 2.3], "Si79": [5.71, 8.5, 7.71], "Si81": [7.22, 1.37, 6.72], "Si85": [6.78, 7.26, 10.21], "Si86": [11.49, 3.19, 8.38], "Si88": [8.49, 9.67, 7.08], "Si91": [4.94, 5.27, 3.88], "Si93": [4.06, 8.04, 4.99], "Si94": [10.87, 8.09, 6.19], "Si95": [4.21, 1.34, 2.92], "Si96": [7.03, 0.87, 3.67], "Si97": [7.31, 4.18, 5.74], "Si100": [2.58, 3.15, 4.17], "Si101": [2.45, 6.2, 8.4], "Si102": [2.73, 4.92, 11.05], "Si103": [4.79, 1.89, 8.27], "Si105": [5.31, 5.37, 0.78], "Si107": [2.5, 3.67, 7.09], "As108": [10.13, 0.88, 6.74]}}], "notes_on_the_results": {"warnings": ["HSE06 often shares a hole between two O in silica, as at five of our six sites of Al there, where spin resonance finds it on one."]}}